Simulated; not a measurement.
{"material": "GaS on SnSb₂Te₄", "family": "stacked monolayers of unlike semiconductors", "design": {"first": "SnSb2Te4", "second": "GaS"}, "what": "The band offsets of one monolayer on another. The barrier for an electron is the second sheet's conduction edge less the first's, and for a hole the first's valence edge less the second's. Where a sheet's two faces are of different elements, the one named last faces the other sheet. A polar sheet's free structure may be given either way up. No sheet's stability was tested. Structures are Cartesian, in Å.", "method": "Each free sheet is relaxed in r²SCAN+rVV10 within its structure type, after a rough relaxation in PBEsol. Its band edges against the vacuum are HSE06's, with r²SCAN's shift by spin–orbit coupling. A slightly strained common cell, relaxed in r²SCAN+rVV10, adds the dipole that joining makes. It stands for a twisted or incommensurate stack, on which the spacing and binding depend. The sheets' mixing of states and screening of each other are left out, as are excitons, and an alloy is one ordered cell. All is in VASP, without spin polarisation.", "check_against_measurements": {"summary": "No barrier for electrons was scored against a measurement in this family. Five between dichalcogenides of Mo, W or Pt were missed by 0.07 eV on average (Baranowski 2017, Li 2021, Catanzaro 2023, Zhao 2024, Zhang 2025). The one that was found for another sheet, from MoS₂ into BN, is converted from two measurements for holes that disagree (Xing 2020, Huberich 2026), and the calculation is 1.3 eV under their mean. The barrier for holes failed its check, mostly through doubtful measurements that it missed by up to 2.8 eV, as from WSe₂ into SnS₂ (Zribi 2019). It was 0.4 to 0.5 eV too small into BN from three dichalcogenides (Ulstrup 2019, Sushko 2020, Magorrian 2022), and 0.4 too large from MoSe₂ into PbI₂ (Xiao 2020). From WS₂ into GaS it is 0.97 eV, against 0.58 for stoichiometric GaS and 0.92 for a sulphur-poor film (Lu 2021). The least change below is a guess from those misses. No binding energy was checked.", "properties": {"barrier for electrons": {"bar": "unchecked", "least_change_taken_as_resolved": "0.6 eV"}}, "failed": {"barrier for holes": "an error in a change of 1.12 eV, against a bar of 0.35 and 1.07 for predicting no change, mostly through three doubtful measurements among nine"}}, "first": {"name": "SnSb2Te4", "formula": "SnSb2Te4", "structure_type": "seven planes, like GeBi₂Te₄", "edges_against_the_facing_vacuum_eV": {"r2SCAN": {"valence": -5.018, "conduction": -4.162}, "HSE06": {"valence": -5.117, "conduction": -4.16}, "HSE06_with_spin_orbit_shift": {"valence": -5.003, "conduction": -4.419}}, "edges_in_this_cell's_zone": ["0.12 Å⁻¹ from Γ", "Γ"], "gap_eV": 0.585, "least_direct_gap_eV": 0.7, "vacuum_rise_from_far_to_facing_side_eV": 0.0, "before_relaxing": {"symbols": ["Sn", "Te", "Te", "Sb", "Sb", "Te", "Te"], "cell": [[4.36111, 0.0, 0.0], [-2.180555, 3.776832, 0.0], [0.0, 0.0, 25.060336]], "positions": [[0.0, 0.0, 12.530168], [0.0, 2.517888, 10.63714], [2.180555, 1.258944, 14.423196], [2.180555, 1.258944, 8.655442], [-0.0, 2.517888, 16.404894], [0.0, 0.0, 7.0], [0.0, 0.0, 18.060336]]}, "relaxed": {"symbols": ["Sn", "Te", "Te", "Sb", "Sb", "Te", "Te"], "cell": [[4.321106, 0.0, 0.0], [-2.160553, 3.742188, 0.0], [0.0, 0.0, 25.060537]], "positions": [[0.0, 0.0, 12.530268], [-0.0, 2.494792, 10.636823], [2.160553, 1.247396, 14.423714], [2.160553, 1.247396, 8.658553], [-0.0, 2.494792, 16.401983], [0.0, 0.0, 7.0], [0.0, 0.0, 18.060537]]}}, "second": {"name": "GaS", "formula": "GaS", "structure_type": "like GaSe, with pairs of bonded cations", "edges_against_the_facing_vacuum_eV": {"r2SCAN": {"valence": -6.477, "conduction": -3.628}, "HSE06": {"valence": -6.811, "conduction": -3.51}, "HSE06_with_spin_orbit_shift": {"valence": -6.807, "conduction": -3.509}}, "edges_in_this_cell's_zone": ["0.34 Å⁻¹ from Γ", "M"], "gap_eV": 3.297, "least_direct_gap_eV": 3.82, "vacuum_rise_from_far_to_facing_side_eV": 0.0, "before_relaxing": {"symbols": ["S", "Ga", "Ga", "S"], "cell": [[3.4958, 0.0, 0.0], [-1.7479, 3.027452, 0.0], [0.0, 0.0, 18.517846]], "positions": [[0.0, 2.018301, 7.0], [0.0, 0.0, 8.038923], [0.0, 0.0, 10.478923], [0.0, 2.018301, 11.517846]]}, "relaxed": {"symbols": ["S", "Ga", "Ga", "S"], "cell": [[3.574396, 0.0, 0.0], [-1.787198, 3.095518, 0.0], [0.0, 0.0, 18.595889]], "positions": [[-0.0, 2.063679, 7.0], [-0.0, 0.0, 8.078039], [-0.0, 0.0, 10.51785], [-0.0, 2.063679, 11.595889]]}}, "alignment": "type I, with both carriers lowest in SnSb₂Te₄", "barriers_from_first_into_second_eV": {"electron": 0.92, "hole": 1.792}, "stack": {"principal_strains": [[-0.0222, -0.0222], [0.0237, 0.0237]], "spacing_A": 3.542, "rigid_binding_meV_per_A2": 13.39, "rise_of_second_sheet_by_the_dipole_eV": 0.011, "before_relaxing": {"symbols": ["Sn", "Te", "Te", "Sb", "Sb", "Te", "Te", "Sn", "Te", "Te", "Sb", "Sb", "Te", "Te", "Sn", "Te", "Te", "Sb", "Sb", "Te", "Te", "S", "Ga", "Ga", "S", "S", "Ga", "Ga", "S", "S", "Ga", "Ga", "S", "S", "Ga", "Ga", "S"], "cell": [[7.318508, 0.0, 0.0], [3.659254, 6.338013, 0.0], [0.0, 0.0, 33.148426]], "positions": [[0.0, 0.0, 12.530268], [2.439503, 0.0, 10.636823], [4.879005, 4.225342, 14.423714], [4.879005, 4.225342, 8.658553], [2.439503, 0.0, 16.401983], [0.0, 0.0, 7.0], [0.0, 0.0, 18.060537], [3.659254, 2.112671, 12.530268], [6.098757, 2.112671, 10.636823], [4.879005, 0.0, 14.423714], [4.879005, 0.0, 8.658553], [6.098757, 2.112671, 16.401983], [3.659254, 2.112671, 7.0], [3.659254, 2.112671, 18.060537], [7.318508, 4.225342, 12.530268], [2.439503, 4.225342, 10.636823], [1.219751, 2.112671, 14.423714], [1.219751, 2.112671, 8.658553], [2.439503, 4.225342, 16.401983], [7.318508, 4.225342, 7.0], [7.318508, 4.225342, 18.060537], [3.969254, 2.282671, 26.148426], [2.139627, 3.339007, 25.070387], [2.139627, 3.339007, 22.630576], [3.969254, 2.282671, 21.552537], [7.628508, 2.282671, 26.148426], [5.798881, 3.339007, 25.070387], [5.798881, 3.339007, 22.630576], [7.628508, 2.282671, 21.552537], [5.798881, 5.451678, 26.148426], [0.31, 0.17, 25.070387], [0.31, 0.17, 22.630576], [5.798881, 5.451678, 21.552537], [9.458135, 5.451678, 26.148426], [3.969254, 0.17, 25.070387], [3.969254, 0.17, 22.630576], [9.458135, 5.451678, 21.552537]]}, "relaxed": {"symbols": ["Sn", "Te", "Te", "Sb", "Sb", "Te", "Te", "Sn", "Te", "Te", "Sb", "Sb", "Te", "Te", "Sn", "Te", "Te", "Sb", "Sb", "Te", "Te", "S", "Ga", "Ga", "S", "S", "Ga", "Ga", "S", "S", "Ga", "Ga", "S", "S", "Ga", "Ga", "S"], "cell": [[7.318508, 0.0, 0.0], [3.659254, 6.338013, 0.0], [0.0, 0.0, 33.301666]], "positions": [[7.31781, 0.002282, 12.622001], [2.439656, 0.004082, 10.702977], [4.875579, 4.225362, 14.543118], [4.878752, 4.22946, 8.695295], [6.094744, 6.337035, 16.551157], [7.318293, 0.004656, 7.002178], [0.006288, 0.005783, 18.256456], [3.659451, 2.117503, 12.628741], [6.09723, 2.117689, 10.705215], [4.880517, 0.007565, 14.544747], [4.877208, 0.004728, 8.695043], [6.105368, 2.116832, 16.551849], [3.658002, 2.1165, 7.0], [3.648758, 2.110673, 18.223887], [7.316999, 4.229559, 12.628541], [9.757086, 4.229433, 10.704607], [8.537605, 2.11713, 14.548373], [8.538548, 2.117028, 8.694116], [9.752449, 4.234047, 16.551511], [7.317946, 4.229899, 7.000806], [7.319867, 4.233759, 18.259218], [3.969658, 2.272667, 26.283462], [2.133861, 3.328753, 25.261745], [2.131181, 3.345538, 22.825882], [3.976141, 2.287316, 21.826993], [7.629135, 2.266679, 26.301368], [5.807552, 3.32882, 25.263095], [5.813555, 3.350614, 22.826558], [7.630311, 2.281883, 21.777704], [5.796655, 5.443612, 26.300972], [0.310049, 0.15429, 25.255643], [0.309212, 0.169175, 22.815921], [5.797979, 5.457774, 21.775198], [9.4598, 5.442004, 26.301666], [3.97068, 0.149175, 25.261164], [3.971112, 0.15796, 22.82575], [9.454681, 5.450263, 21.775998]]}}, "run_times": ["r²SCAN+rVV10 relaxation of a free sheet in VASP, on 8×8 k-points (7 atoms): 630 s on 16 vCPUs (AMD EPYC).", "r²SCAN and HSE06 bands of a free sheet in VASP, on 12×12 k-points (7 atoms): 461 s on 16 vCPUs (AMD EPYC).", "r²SCAN bands of a free sheet with spin–orbit coupling in VASP, on 24×24 k-points (7 atoms): 1,059 s on 16 vCPUs (Intel Xeon).", "r²SCAN+rVV10 relaxation of a free sheet in VASP, on 9×9 k-points (4 atoms): 364 s on 16 vCPUs (AMD EPYC).", "r²SCAN and HSE06 bands of a free sheet in VASP, on 18×18 k-points (4 atoms): 616 s on 16 vCPUs (AMD EPYC).", "r²SCAN bands of a free sheet with spin–orbit coupling in VASP, on 36×36 k-points (4 atoms): 1,015 s on 16 vCPUs (AMD EPYC).", "r²SCAN+rVV10 search for the stack's spacing in VASP, on 3×3 k-points (37 atoms): 901 s on 16 vCPUs (Intel Xeon).", "r²SCAN+rVV10 relaxation of the stack in VASP, on 3×3 k-points, 2 runs (37 atoms): 810 to 1,775 s each on 16 vCPUs (Intel Xeon).", "r²SCAN+rVV10 energy and dipole of the stack in VASP, on 3×3 k-points (37 atoms): 452 s on 16 vCPUs (Intel Xeon).", "r²SCAN+rVV10 energy and dipole of the stack's lower sheet in VASP, on 3×3 k-points (21 atoms): 413 s on 16 vCPUs (AMD EPYC).", "r²SCAN+rVV10 energy and dipole of the stack's upper sheet in VASP, on 3×3 k-points (16 atoms): 423 s on 16 vCPUs (AMD EPYC)."]}